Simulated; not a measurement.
{"title": "Dissociative adsorption, on bare α-Al₂O₃(0001): CCTBA dissociates at its Co–C bond", "sort": "dissociative adsorption", "process": "Steps of this sort occur in chemical vapour and atomic layer deposition. These molecules and this surface are one of many combinations that were calculated for comparison, and need not be a working process.", "equation": "CCTBA → CO* + C₁₁H₁₀Co₂O₅*", "notation": "A star marks what is bound to the surface.", "surface": "bare α-Al₂O₃(0001)", "molecules": ["CCTBA, dicobalt hexacarbonyl tert-butylacetylene"], "series": [{"series": "on several surfaces: CCTBA dissociates at its Co–C bond", "what_changes": "the surface", "here": "bare α-Al₂O₃(0001)"}], "method": {"slab": "The slab was cut from the bulk crystal, with 4 Al–O₃–Al layers, of which the lowest is held. Its back is bare and relaxed. The cell has r²SCAN+rVV10's own lattice constants. For this record DFT relaxed all but the 35 held atoms of the slab's 140 (Al₅₆O₈₄), in a periodic cell of 12.58 by 12.58 Å at 120° (1.37 nm²) that is 27.5 Å high.", "dft": "Plane-wave PAW DFT in our DFT code, with a cutoff of 540 eV (around which the plane waves fade out), the Γ point alone, Gaussian smearing of 0.01 eV and a dipole correction. Each gas is one molecule in a box, at the same cutoff. Structures were converged on r²SCAN+rVV10's own forces, to 0.03 eV/Å unless a doubt says otherwise, by our optimiser, in which a learned potential only chooses the next point. Each energy is then a single point with a search for lower electronic states, magnetic ones included. The values in HSE06-D3(BJ), rev-vdW-DF2, RPBE and ωB97M-V are such single points on r²SCAN+rVV10's structures, and not those methods' own minima or saddles. RPBE has no dispersion term, so can put a state that dispersion binds, as it does a large adsorbed molecule, far too high.", "search": "Paths were searched with the potential PET-MAD (PET-MAD-S 1.6, learned from r²SCAN without spin), with D3(BJ) added. From 3 choices of reacting atoms it relaxed 209 poses with the bonds half made, tried to climb from 32 of them to saddles, and drove the bonds from 20 other starts, and found 13 paths, repeats included. The choices were of these sorts: with the molecule's Co brought to an O atom bonded to three Al, and its C to an Al atom bonded to three O, across the bond between those; with the molecule's Co brought to an O atom bonded to three Al, and its C to an Al atom bonded to three O. A second learned potential made 126 further searches for saddles and relaxed 200 poses of the adsorbed gas. 4 of the lowest paths were then tried in DFT. The record gives one that runs downhill from the gas if there is one, and otherwise the lowest, preferring those without side reactions. Each saddle has a negative curvature in DFT, and was followed down on both sides. A lower path, or another reaction altogether, may exist. Any barrier between the gas and the path's start wasn't searched for in DFT.", "zero_point_terms": "They are harmonic, from the vibrations of 14 atoms at and around the reacting bonds, with all the others held. Each is for r²SCAN+rVV10's own states, and needn't suit a method whose value is between others. None is given for a value whose free molecule isn't wholly among those atoms.", "warnings": "The optimiser's points go through the program's interface for dynamics, which can warn of a trajectory's energy whenever the search jumps to an unrelated structure. A real change of electronic state at a given structure shows against its single point, and is then listed as a doubt."}, "known_errors": ["This sort of step missed our check against measurements. Against 2 measured activation energies of water's and methanol's sticking on Si(001), with zero-point terms added, r²SCAN+rVV10 was off by 0.45 eV on average (123% of their mean size), and too low in each. On the same structures the error was 0.27 eV (74%) in HSE06-D3(BJ), 0.33 eV (92%) in rev-vdW-DF2, 0.15 eV (40%) in RPBE. An apparent activation energy of sticking is only a rough measure of the saddle's energy from the gas. No precursor was checked.", "In 97 random steps of this kind, searched with one potential, a second search with twice the tries found a path more than 0.1 eV lower, or one with no barrier, in 16, where barriers averaged 0.9 eV. Three slower ones hadn't ended, and neither search can find a mechanism that wasn't among its routes.", "On our structures, mostly of non-metals, VASP's single points repeated 133 of r²SCAN+rVV10's barriers to 0.008 eV on average (1% of their mean size), and 159 reaction energies to 0.012 eV (1%). A finer k-mesh moved such values by under 0.01 eV on average (under 1%), and by 0.17 eV at most.", "Energies are electronic ones, extrapolated to no smearing, with no zero-point, thermal or entropy terms and no spin–orbit coupling. They hold for this slab and coverage, and the slab's size wasn't varied for this case."], "doubts": ["Some of these results are doubtful; see the notes after them."], "reacting_bonds": {"site_and_mechanism": "with the molecule's Co brought to an O atom bonded to three Al, and its C to an Al atom bonded to three O, across the bond between those", "bonds_to_form": ["Co147–O125", "C148–Al138"], "bonds_to_break": ["Co147–C148"], "bonds_free_to_break_or_stay": ["O125–Al138"]}, "outcome": "One saddle was found on the path.", "values": [{"quantity": "barrier", "definition": "The energy of the saddle less that of the adsorbed complex. The path itself starts 0.19 eV above the latter, and no barrier between those two was calculated.", "eV": {"r²SCAN+rVV10": 1.79, "HSE06-D3(BJ)": 1.73, "rev-vdW-DF2": 1.75, "RPBE": 2.21, "ωB97M-V": 1.64}, "agreement": "The slab's 4 methods with dispersion span 0.15 eV, or 8% of r²SCAN+rVV10's value.", "zero_point_term_to_add_eV": {"r²SCAN+rVV10": -0.07}}, {"quantity": "saddle's energy from the gas", "definition": "The energy of the saddle less that of the reactants apart. It's negative where the saddle lies below the gas's level.", "eV": {"r²SCAN+rVV10": 0.23, "HSE06-D3(BJ)": 0.07, "rev-vdW-DF2": 0.51, "RPBE": 2.26, "ωB97M-V": 0.12}, "agreement": "The slab's 4 methods with dispersion agree on the sign, and span 0.44 eV, or 191% of r²SCAN+rVV10's value. RPBE, without dispersion, has the same sign as r²SCAN+rVV10."}, {"quantity": "reverse barrier", "definition": "The energy of the saddle less that of the path's end.", "eV": {"r²SCAN+rVV10": 0.45, "HSE06-D3(BJ)": 0.5, "rev-vdW-DF2": 0.34, "RPBE": -0.27, "ωB97M-V": 0.58}, "agreement": "The slab's 4 methods with dispersion span 0.24 eV, or 53% of r²SCAN+rVV10's value. RPBE, without dispersion, has the opposite sign to r²SCAN+rVV10.", "zero_point_term_to_add_eV": {"r²SCAN+rVV10": -0.01}}, {"quantity": "largest rise", "definition": "Each method's own largest rise from one state to a later one, between the reactants and the products, among the states that it calculated. In r²SCAN+rVV10 it's from the adsorbed complex to the saddle.", "eV": {"r²SCAN+rVV10": 1.79, "HSE06-D3(BJ)": 1.73, "rev-vdW-DF2": 1.75, "RPBE": 2.52, "ωB97M-V": 1.64}, "agreement": "The slab's 4 methods with dispersion span 0.15 eV, or 8% of r²SCAN+rVV10's value.", "zero_point_term_to_add_eV": {"r²SCAN+rVV10": -0.07}}, {"quantity": "adsorption energy", "definition": "The energy of the adsorbed complex less that of the reactants apart. It's negative where the gas binds, before it reacts. Only places near the reacting sites were searched.", "eV": {"r²SCAN+rVV10": -1.56, "HSE06-D3(BJ)": -1.66, "rev-vdW-DF2": -1.24, "RPBE": 0.05, "ωB97M-V": -1.52}, "agreement": "The slab's 4 methods with dispersion agree on the sign, and span 0.42 eV, or 27% of r²SCAN+rVV10's value. RPBE, without dispersion, has the opposite sign to r²SCAN+rVV10."}, {"quantity": "reaction energy", "definition": "The energy of the path's end less that of the reactants apart. It's negative where the step releases energy. The product is the minimum in which this path ends, and may not be the lowest.", "eV": {"r²SCAN+rVV10": -0.22, "HSE06-D3(BJ)": -0.43, "rev-vdW-DF2": 0.17, "RPBE": 2.52, "ωB97M-V": -0.46}, "agreement": "The slab's 4 methods with dispersion disagree on the sign, and span 0.63 eV, or 286% of r²SCAN+rVV10's value. RPBE, without dispersion, has the opposite sign to r²SCAN+rVV10."}, {"quantity": "reaction energy to the lowest product found", "definition": "The same equation's energy, to the lowest product of a separate search over sites and conformers, which a learned potential proposed and DFT relaxed. No path to that product was calculated. This case's series take this value. Its route or site, before it relaxed: with the molecule's Co brought to an O atom bonded to three Al, and its C to an Al atom bonded to three O. In it O125 is bonded to Al138, Al111, Al104 and Co147; Al134 is bonded to O121, O132, O113 and C148; Co147 is bonded to C150, C152, C146, C145, O125 and Co154; C148 is bonded to O149 and Al134. The surface has also rebuilt (O82–Al138, O89–Al138 and O97–Al138 formed), which the value includes.", "eV": {"r²SCAN+rVV10": -0.76, "HSE06-D3(BJ)": -1.14, "rev-vdW-DF2": -0.46, "RPBE": 1.4, "ωB97M-V": -1.03}, "agreement": "The slab's 4 methods with dispersion agree on the sign, and span 0.68 eV, or 89% of r²SCAN+rVV10's value. RPBE, without dispersion, has the opposite sign to r²SCAN+rVV10."}], "notes": ["No rate is given, since the barrier or the vibrations that were calculated don't support one.", "In HSE06-D3(BJ) the atoms' moments differ much from r²SCAN+rVV10's in the saddle.", "In ωB97M-V the atoms' moments differ much from r²SCAN+rVV10's in the arriving gas and the saddle."], "states": {"about": "All of these are r²SCAN+rVV10's, unless a key names another method. An atom's number is its place in the cell, and a bonded neighbour is any atom within about 1.3 times the sum of the covalent radii, which at a saddle can be a mere contact. Energies count from the surface before the step, with any arriving gas far away. An imaginary wavenumber is from DFT's curvature along a direction that the optimiser's model gave, so its size is a lower limit. Stiff vibrations are the harmonic ones above 1300 cm⁻¹, of the atoms around the reacting bonds alone. A slab's gap and edges are those of the whole thin slab at its k-points, surface states and underside included, so they aren't the material's own. Where a molecule has no bound empty level, its LUMO is a state of its box. The dipole is the whole cell's, and is positive where its positive end is on top.", "in_order": [{"state": "the surface before the step", "is": "a minimum", "lengths_Å": {"O125–Al138": 1.69}, "bonded_neighbours_Å": {"O125": "Al138 1.69, Al111 1.80, Al104 1.89", "Al138": "O129 1.69, O125 1.69, O117 1.69"}, "bader_charges_e": {"O125": -1.71, "Al138": 2.55}, "gap_eV": {"r²SCAN+rVV10": 5.37, "HSE06-D3(BJ)": 6.18}, "band_edges_from_the_vacuum_eV": {"r²SCAN+rVV10": {"highest_filled": -6.65, "lowest_empty": -1.28}, "HSE06-D3(BJ)": {"highest_filled": -7.37, "lowest_empty": -1.19}}, "dipole_e_Å": 0.01}, {"state": "the arriving gas", "is": "a molecule of Co₂C₁₂H₁₀O₆", "lengths_Å": {"Co147–C148": 1.78}, "stiff_vibrations_per_cm": [1537, 1620, 1656, 2080, 3228], "bonded_neighbours_Å": {"Co147": "C152 1.75, C148 1.78, C150 1.78, C146 1.94, C145 1.97, Co154 2.45", "C148": "O149 1.14, Co147 1.78"}, "bader_charges_e": {"Co147": 0.66, "C148": 1.01}, "homo_lumo_gap_eV": {"r²SCAN+rVV10": 2.75, "HSE06-D3(BJ)": 3.96}}, {"state": "the adsorbed complex", "is": "a minimum off the path, the lowest that was found with the gas whole, which may lie at another site", "energy_eV": -1.56, "lengths_Å": {"Co147–C148": 1.74, "O149–Al134": 2.05, "O153–Al140": 2.05}, "stiff_vibrations_per_cm": [1550, 1597, 1649, 1990, 3235], "bonded_neighbours_Å": {"Al134": "O121 1.70, O132 1.70, O113 1.70, O149 2.05", "Al140": "O131 1.69, O119 1.70, O120 1.70, O153 2.05", "Co147": "C152 1.72, C148 1.74, C150 1.80, C146 1.95, C145 2.00, Co154 2.44", "C148": "O149 1.16, Co147 1.74", "O149": "C148 1.16, Al134 2.05", "O153": "C152 1.16, Al140 2.05"}, "bader_charges_e": {"Al134": 2.58, "Al140": 2.57, "Co147": 0.66, "C148": 0.99, "O149": -1.28, "O153": -1.28, "sum over the atoms from the gas": -0.03}, "gap_eV": {"r²SCAN+rVV10": 1.79, "HSE06-D3(BJ)": 3.21}, "dipole_e_Å": 0.93, "other_bonds_since_the_reactants": "Al134–O149 and Al140–O153 formed"}, {"state": "the path's start", "is": "a minimum", "energy_eV": -1.37, "lengths_Å": {"Co147–O125": 4.45, "C148–Al138": 3.75, "Co147–C148": 1.81, "O125–Al138": 1.71}, "other_bonds_since_the_reactants": "Al134–O160 and Al140–O158 formed"}, {"state": "the saddle", "is": "a saddle", "energy_eV": 0.23, "lengths_Å": {"Co147–O125": 2.52, "C148–Al138": 2.11, "Co147–C148": 3.12, "O125–Al138": 1.72}, "angles_deg": {"C148–Co147–O125": 72, "Al138–O125–Co147": 93, "Co147–C148–Al138": 70, "O125–Al138–C148": 122}, "imaginary_wavenumber_per_cm": 39, "stiff_vibrations_per_cm": [1480, 1517, 1629, 2169, 3204], "bonded_neighbours_Å": {"O125": "Al138 1.72, Al111 1.87, Al104 2.13", "Al138": "O117 1.69, O129 1.70, O125 1.72, C148 2.11", "Co147": "C150 1.73, C152 1.75, C146 1.88, C145 2.04, Co154 2.50", "C148": "O149 1.13, Al138 2.11"}, "bader_charges_e": {"O125": -1.63, "Al138": 2.56, "Co147": 0.72, "C148": 1.04, "sum over the atoms from the gas": -0.24}, "gap_eV": {"r²SCAN+rVV10": 1.6, "HSE06-D3(BJ)": 2.47}, "dipole_e_Å": 0.74, "other_bonds_since_the_reactants": "Al134–O160 and Al139–O151 formed"}, {"state": "the path's end", "is": "a minimum", "energy_eV": -0.22, "lengths_Å": {"Co147–O125": 2.1, "C148–Al138": 2.23, "Co147–C148": 3.92, "O125–Al138": 1.77}, "stiff_vibrations_per_cm": [1447, 1601, 1642, 2138, 3192], "bonded_neighbours_Å": {"O125": "Al138 1.77, Al111 1.87, Al104 2.11, Co147 2.10", "Al138": "O129 1.71, O117 1.72, O125 1.77, C148 2.23", "Co147": "C152 1.73, C150 1.82, C146 1.86, C145 1.98, O125 2.10, Co154 2.59", "C148": "O149 1.13, Al138 2.23"}, "bader_charges_e": {"O125": -1.62, "Al138": 2.55, "Co147": 0.76, "C148": 1.08, "sum over the atoms from the gas": -0.29}, "gap_eV": {"r²SCAN+rVV10": 2.06, "HSE06-D3(BJ)": 3.38}, "dipole_e_Å": 0.25, "other_bonds_since_the_reactants": "O83–Al139, O90–Al139, O98–Al139, Al134–O160 and Al140–O158 formed"}]}, "structures": {"about": "Positions in Å of the reacting groups and the atoms that hold them, with the vacuum along +z. The slab is periodic in its plane, so two bonded atoms may be printed a cell apart. The minima and saddles are r²SCAN+rVV10's.", "the path's start": "O89 10.10 -2.08 10.52; O97 11.13 0.45 10.52; Al104 10.79 2.09 11.49; Al111 8.09 1.57 11.78; O117 11.47 -1.11 12.62; O125 9.62 1.14 12.60; O129 8.58 -1.59 12.61; Al134 13.48 2.60 12.97; Al138 9.89 -0.52 12.32; Al139 8.99 4.15 12.74; Al140 14.38 -2.08 12.99; C141 11.06 -2.39 19.46; C142 12.44 -1.92 18.97; C143 13.27 -1.44 20.17; C144 13.15 -3.08 18.28; C145 12.23 -0.75 18.04; C146 11.98 0.56 18.04; Co147 11.03 -0.26 16.59; C148 11.05 -1.81 15.65; O149 11.08 -2.88 15.27; C150 10.50 1.21 15.66; O151 10.15 2.23 15.31; C152 9.48 -0.50 17.34; O153 8.46 -0.64 17.84; Co154 13.44 0.18 16.76; C155 14.85 0.50 17.77; O156 15.78 0.73 18.39; C157 13.96 -1.12 15.73; O158 14.30 -1.96 15.01; C159 13.45 1.58 15.72; O160 13.47 2.48 14.99; H161 11.19 -3.18 20.20; H162 10.46 -2.78 18.64; H163 10.51 -1.57 19.93; H164 12.77 -0.62 20.69; H165 13.40 -2.27 20.88; H166 14.26 -1.11 19.86; H167 12.61 -3.41 17.39; H168 14.16 -2.79 17.98; H169 13.23 -3.93 18.96; H170 11.83 1.41 18.69", "the saddle": "O89 10.10 -2.15 10.45; O97 11.16 0.49 10.49; Al104 10.82 2.10 11.46; Al111 8.11 1.55 11.80; O117 11.46 -1.10 12.59; O125 9.58 1.09 12.86; O129 8.58 -1.59 12.55; Al134 13.47 2.61 13.00; Al138 9.89 -0.60 12.97; Al139 8.98 4.20 12.90; Al140 14.36 -2.07 12.74; C141 7.74 -0.97 17.81; C142 9.20 -0.62 18.13; C143 9.22 0.11 19.49; C144 10.04 -1.90 18.29; C145 9.79 0.33 17.09; C146 10.02 1.65 17.15; Co147 9.51 1.36 15.36; C148 9.51 -1.70 14.73; O149 9.13 -2.56 15.35; C150 9.53 3.06 15.03; O151 9.23 4.19 14.98; C152 7.76 1.17 15.36; O153 6.62 1.17 15.45; Co154 11.63 0.77 16.54; C155 12.52 0.80 18.06; O156 13.12 0.84 19.04; C157 12.18 -0.81 15.89; O158 12.63 -1.80 15.54; C159 12.55 1.89 15.60; O160 13.24 2.59 14.96; H161 7.36 -1.65 18.57; H162 7.63 -1.45 16.84; H163 7.13 -0.07 17.82; H164 8.59 0.99 19.46; H165 8.85 -0.56 20.27; H166 10.24 0.41 19.76; H167 10.13 -2.46 17.37; H168 11.05 -1.65 18.63; H169 9.58 -2.54 19.04; H170 9.87 2.50 17.80", "the path's end": "O89 10.09 -2.15 10.44; O97 11.17 0.51 10.47; Al104 10.85 2.08 11.46; Al111 8.12 1.50 11.82; O117 11.44 -1.08 12.57; O125 9.62 1.05 12.84; O129 8.59 -1.58 12.59; Al134 13.49 2.61 13.03; Al138 9.90 -0.67 13.20; Al139 8.97 4.17 12.12; Al140 14.31 -2.03 13.04; C141 7.70 -1.65 15.89; C142 8.56 -0.87 16.89; C143 7.60 -0.02 17.75; C144 9.30 -1.81 17.85; C145 9.56 0.09 16.22; C146 10.00 1.28 16.69; Co147 9.67 1.54 14.88; C148 10.37 -2.31 14.63; O149 10.73 -3.16 15.29; C150 10.24 3.27 14.91; O151 10.53 4.30 15.30; C152 7.97 1.87 14.98; O153 6.87 2.08 15.23; Co154 11.64 0.38 16.09; C155 12.15 0.10 17.76; O156 12.52 -0.04 18.83; C157 12.60 -0.89 15.31; O158 13.47 -1.58 14.96; C159 12.56 1.68 15.46; O160 13.30 2.46 14.97; H161 6.86 -2.10 16.42; H162 8.23 -2.45 15.38; H163 7.29 -0.99 15.11; H164 7.00 0.65 17.15; H165 6.92 -0.69 18.28; H166 8.15 0.56 18.49; H167 10.06 -2.40 17.36; H168 9.77 -1.24 18.65; H169 8.58 -2.49 18.31; H170 9.89 1.91 17.57"}, "notes_on_the_results": {"doubts": ["The program warned of the lowest product in HSE06-D3(BJ) (dispersion reference change).", "Another proposed path, which might be lower, came to nothing in DFT. A fragment took another site first."]}, "run_times": ["search for the step's paths with the learned potential PET-MAD and D3(BJ) (170 atoms): 7,871 s on 16 vCPUs (AMD EPYC).", "first guesses at the step's saddles with the learned potential PET-MAD and D3(BJ) (170 atoms): 745 s on 16 vCPUs (AMD EPYC).", "searches for saddles and their ends with a learned potential, and not DFT, 3 runs (170 atoms): 31 to 680 s each on one shared H100.", "turning groups about their bonds, with no energies: 4 s on 4 vCPUs (AMD EPYC).", "relaxations with a learned potential, and not DFT, 2 runs (170 atoms): 78 to 106 s each on one shared H100.", "checks of the proposed structures with the learned potential PET-MAD and D3(BJ), 2 runs (170 atoms): 28 to 256 s each on 8 vCPUs (AMD EPYC).", "r²SCAN+rVV10 relaxation in our DFT code, with the learned potential PET-MAD choosing the steps, 9 runs (140 to 170 atoms): 31 to 351 s each on 16 vCPUs (AMD EPYC, Intel Xeon).", "r²SCAN+rVV10 single point in our DFT code, with a search for lower electronic states, 12 runs (140 to 170 atoms): 51 to 351 s each on 16 vCPUs (AMD EPYC, Intel Xeon, Intel Xeon 6975P-C).", "r²SCAN+rVV10 relaxation of a molecule in our DFT code, with the learned potential PET-MAD choosing the steps (30 atoms): 80 s on 16 vCPUs (AMD EPYC).", "r²SCAN+rVV10 single point of a molecule in our DFT code, with a search for lower electronic states (30 atoms): 122 s on 16 vCPUs (AMD EPYC).", "r²SCAN+rVV10 search for saddles and their ends in our DFT code, with the learned potential PET-MAD choosing the steps (170 atoms): 9,696 s on 16 vCPUs (AMD EPYC).", "search for the lowest product with the learned potential PET-MAD and D3(BJ) (170 atoms): 1,114 s on 16 vCPUs (AMD EPYC).", "rev-vdW-DF2 single point in our DFT code, with a search for lower electronic states, 2 runs (140 to 170 atoms): 31 to 83 s each on 16 vCPUs (AMD EPYC, Intel Xeon).", "RPBE single point in our DFT code, with a search for lower electronic states, 2 runs (140 to 170 atoms): 23 to 90 s each on 16 vCPUs (AMD EPYC, Intel Xeon 6975P-C).", "HSE06-D3(BJ) single point in our DFT code, with a search for lower electronic states (170 atoms): 50 s on one H100.", "ωB97M-V single point in our DFT code, with a search for lower electronic states (170 atoms): 125 s on one H100.", "rev-vdW-DF2 single point of a molecule in our DFT code, with a search for lower electronic states (30 atoms): 30 s on 16 vCPUs (AMD EPYC).", "RPBE single point of a molecule in our DFT code, with a search for lower electronic states (30 atoms): 107 s on 16 vCPUs (Intel Xeon).", "HSE06-D3(BJ) single point of a molecule in our DFT code, with a search for lower electronic states (30 atoms): 24 s on one H100.", "ωB97M-V single point of a molecule in our DFT code, with a search for lower electronic states (30 atoms): 46 s on one H100.", "HSE06-D3(BJ) single point in our DFT code, with a search for lower electronic states (140 atoms): 15 s on one H200.", "ωB97M-V single point in our DFT code, with a search for lower electronic states (140 atoms): 20 s on one H200.", "rev-vdW-DF2 single points on 3 structures in our DFT code, with a search for lower electronic states (170 atoms): 323 s on 16 vCPUs (Intel Xeon).", "RPBE single points on 3 structures in our DFT code, with a search for lower electronic states (170 atoms): 199 s on 16 vCPUs (Intel Xeon).", "HSE06-D3(BJ) single points on 3 structures in our DFT code, with a search for lower electronic states (170 atoms): 97 s on one H100.", "ωB97M-V single points on 3 structures in our DFT code, with a search for lower electronic states (170 atoms): 323 s on one H100.", "r²SCAN+rVV10 force constants by finite differences in our DFT code, 5 runs (30 to 170 atoms): 670 to 1,163 s each on 16 vCPUs (AMD EPYC, Intel Xeon)."]}